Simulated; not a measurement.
{"material": "amorphous Zn₅₆Ga₂₉Zr₁₅ oxide", "family": "amorphous oxide semiconductors", "design": {"base": "Zn", "second": "Zr", "second_percent": 15, "third": "Ga", "third_percent": 29, "fourth": null, "fourth_percent": 0}, "nominal_atomic_percent": {"Ga": 12.64, "O": 56.43, "Zn": 24.4, "Zr": 6.54}, "method": "The learned potential PET-MAD-S 1.6 cooled 6 melts of about 101 atoms (starting temperature 2900 to 3400 K) at 65 to 74 K/ps, with its pressure corrected to DFT's, to 45% of their starting temperature, and then to 300 K in a few ps. r²SCAN+rVV10 then relaxed each glass's atoms and volume at 0 K. Springs kept the hot anions from pairing. So fast a quench leaves more disorder than a real glass has, and the composition may really crystallise or unmix. VASP then calculated the cells in r²SCAN+rVV10 at one k-point, without spin. A cell counts as relaxed if no force is over 0.15 eV/Å. A learned potential proposes how the ions follow a strain or a field, and directions in which it slides are pinned. That can leave one cell's modulus a fifth too high. The moduli are Voigt's averages, an upper bound. Neighbours are counted within 1.32 times the cation's usual distance to its three nearest anions, and their means are over the cations. The mean bond length averages each kind of bond's median. The formation energy is from the elements' crystals and molecules, whose runs had their own cutoff and k-meshes, with no correction. The electrons' responses are plain r²SCAN's. ε∞ is from our DFT code, by perturbation theory on a 3×3×3 mesh, with the cells as VASP had relaxed them. The ions' part of κ is VASP's, with Born charges from a finite field at one k-point. The spectrum is VASP's, of independent electrons on a 3×3×3 mesh, with the empty bands raised by HSE06's shift. Tauc's line is fitted where α is 30,000 to 200,000 per cm, and no gap is given where it ends well below the cells' lowest transitions. The index is at 633 nm, from our DFT code's ε∞, with that spectrum's dispersion.", "check_against_measurements": {"summary": "Against measurements on dense films and bulk glasses of oxides and oxynitrides, this method's mean error, and its root-mean-square error in a change, were: density 1% low and 5% (45 cases); Young's modulus 18% low and 21% (29 cases); index 1% high and 3% (34 cases); dielectric constant κ 3% low and 37% (76 cases); Tauc gap 13% low and 23% (31 cases, and 1 with no value). Over amorphous materials of all sorts, they were 1% high and 2% for 50 bond lengths, and 1% high and 13% for 53 coordination numbers. No formation energy or thermal conductivity was compared. Those cases had ε∞ from VASP's finite field at one k-point, so the index and κ with our DFT code's ε∞ haven't been compared with measurements.", "properties": {"density": {"bar": "met", "least_change_taken_as_resolved": "12%"}, "Young's modulus": {"bar": "missed, with an error in a change of 21% (23% among films), against a bar of 11% and 64% for predicting no change", "least_change_taken_as_resolved": "26%"}, "refractive index": {"bar": "missed, with an error in a change of 4.1% among films, against a bar of 3.5% and 19% for predicting no change", "least_change_taken_as_resolved": "7%"}, "dielectric constant κ": {"bar": "missed, with an error in a change of 37% (45% among films), against a bar of 15% and 90% for predicting no change", "least_change_taken_as_resolved": "57%"}, "mean bond length": {"bar": "missed, with an error in a change of 2.7% among films, against a bar of 2% and 22% for predicting no change", "least_change_taken_as_resolved": "4%"}, "mean coordination number": {"bar": "missed, with an error in a change of 13% (15% among films), against a bar of 10% and 69% for predicting no change", "least_change_taken_as_resolved": "17%"}}}, "density_g_per_cm3": {"mean": 5.447, "standard_error": 0.035, "cells": 6}, "youngs_modulus_gpa": {"mean": 103.974, "standard_error": 3.539, "cells": 6}, "refractive_index": {"mean": 2.04, "standard_error": 0.008, "cells": 4}, "static_dielectric_constant": {"mean": 14.078, "standard_error": 0.284, "cells": 4}, "mean_coordination": {"mean": 4.616, "standard_error": 0.043, "cells": 6}, "mean_bond_length_angstrom": {"mean": 1.987, "standard_error": 0.005, "cells": 6}, "formation_energy_ev_per_atom": {"mean": -2.098, "standard_error": 0.017, "cells": 6}, "reuss_lower_bound_on_youngs_modulus_gpa": 97.152, "neighbours": {"Ga": {"O": {"number": 4.539, "median_distance_angstrom": 1.892}}, "O": {"Ga": {"number": 1.012, "median_distance_angstrom": 1.892}, "Zn": {"number": 1.845, "median_distance_angstrom": 1.993}, "Zr": {"number": 0.704, "median_distance_angstrom": 2.109}}, "Zn": {"O": {"number": 4.279, "median_distance_angstrom": 1.993}}, "Zr": {"O": {"number": 6.0, "median_distance_angstrom": 2.109}}}, "notes_on_the_results": {"remarks": ["HSE06's highest filled and lowest empty levels at Γ, which may be a defect's, lie 3.58, 3.27, 3.35, 3.48 eV apart in the cells. It puts the six levels on each side of the gap 1.28 eV further apart, on average, than r²SCAN does.", "No Tauc gap is given, since the fitted line ends below the cells' lowest transitions.", "The cells' own indices are 2.053, 2.023, 2.054, 2.031, and those cells' mean density is 5.465 g/cm³."]}, "run_times": ["r²SCAN response to a field in our DFT code, 4 runs (99 to 103 atoms): 27 to 31 s each on one H100."]}